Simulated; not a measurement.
{"formula": "FeCl3", "space_group": "R-3", "property": "phonon spectrum", "method": {"name": "harmonic phonons by finite displacements in r²SCAN+U+rVV10", "program": "The DFT code for the forces and phonopy 4.13 for the interpolation, with our own scripts for the force constants and sums", "known_error": "In our tests of r²SCAN on magnetic insulators, mostly with a U, the highest optical frequency at Γ, without any longitudinal shift, was typically 1% from the measured one and at worst 35% (17 crystals), and the entropy, which lacks the spins' part, up to 22% too low (4)."}, "notes": ["The force constants are from frozen waves at 4 distinct wavevectors, on a superlattice that is at least 12 Å across.", "The LO–TO splitting is from Born charges and ε∞ found by perturbation theory with PBEsol+U, on the crystal as relaxed in PBEsol+U, with a U of 3.5 eV on Fe, so the longitudinal modes and the highest frequency are less sure than the rest.", "The optical frequencies at Γ are without the shift of the longitudinal modes.", "The sums over the modes are given whether or not the crystal survives to each temperature, and leave out anharmonicity, thermal expansion and the spins' part.", "An instability between the calculated wavevectors could be missed, as could a weak one to a uniform strain.", "The Debye temperature is that of a Debye spectrum with the same mean frequency, and can lie far from the usual one, which rests on the sound waves.", "The dispersion's lines are in the reciprocal axes of the conventional cell, and run from Γ up to the wave that doubles the primitive cell. A point with * is interpolated, which is least sure for the lowest branches, and can make a real mode imaginary. At ζ = 0 the longitudinal modes have their shift for that direction.", "Wavevectors q are in the reciprocal axes of the conventional cell.", "The remaining notes are on the crystal's structure and ground state.", "In our tests on five chlorides and bromides, the gap in r²SCAN with a U was up to 1.5 eV too narrow.", "r²SCAN+U+rVV10 can choose the wrong magnetic order, or give one to a crystal that really has none."], "caution": "Some of these results are doubtful; see the notes after them.", "structure": {"cell": {"a": 6.071, "c": 17.353}, "sites": [["Fe", "6c", 0, 0, 0.1665], ["Cl", "18f", 0.0006, 0.3556, 0.4212]], "relaxed_in": "r²SCAN+U+rVV10 (U = 2.5 eV on Fe)", "starting_structure": "a measured one from the Crystallography Open Database"}, "values": {"has_imaginary_modes": false, "highest_frequency_cm-1": 346, "optical_frequencies_at_gamma_cm-1": [101, 101, 106, 117, 143, 143, 145, 172, 172, 192, 192, 216, 216, 246, 246, 253, 285, 289, 310, 310, 323], "highest_longitudinal_frequency_at_gamma_cm-1": 339, "frequencies_at_zone_boundary_cm-1": {"q = (0, 0, 3/2)": [27, 27, 58, 102, 102, 105, 114, 141, 141, 143, 172, 172, 193, 193, 217, 217, 243, 243, 252, 279, 290, 310, 310, 346], "q = (1/2, 0, 1/2)": [49, 63, 72, 104, 108, 113, 122, 124, 129, 139, 170, 170, 193, 197, 227, 231, 233, 271, 281, 288, 292, 294, 320, 325], "q = (0, 1/2, 1)": [50, 68, 71, 108, 111, 116, 121, 123, 130, 134, 165, 171, 193, 196, 228, 230, 233, 273, 279, 285, 286, 299, 320, 324]}, "dispersion_cm-1": {"(ζ, 0, 0)": {"ζ = 0": [0, 0, 0, 101, 101, 106, 117, 143, 145, 161, 173, 173, 192, 192, 216, 225, 246, 253, 285, 289, 310, 310, 317, 323], "ζ = 3/8*": [41, 48, 84, 96, 105, 109, 118, 127, 136, 144, 168, 170, 193, 199, 220, 230, 238, 268, 282, 288, 292, 299, 320, 325], "ζ = 3/4*": [43, 53, 73, 94, 103, 105, 114, 133, 140, 157, 164, 169, 192, 203, 216, 227, 240, 260, 272, 281, 289, 311, 315, 327], "ζ = 9/8*": [27, 44, 51, 100, 103, 105, 114, 139, 143, 151, 168, 172, 193, 197, 215, 223, 244, 253, 255, 281, 290, 310, 312, 339], "ζ = 3/2": [50, 68, 71, 108, 111, 116, 121, 123, 130, 134, 165, 171, 193, 196, 228, 230, 233, 273, 279, 285, 286, 299, 320, 324]}, "(ζ, ζ, 0)": {"ζ = 0": [0, 0, 0, 101, 101, 106, 117, 143, 145, 161, 173, 173, 192, 192, 216, 225, 246, 253, 285, 289, 310, 310, 317, 323], "ζ = 1/6*": [31, 42, 76, 94, 100, 108, 115, 133, 139, 156, 163, 171, 189, 207, 214, 231, 242, 261, 284, 290, 294, 309, 313, 328], "ζ = 1/4*": [51, 64, 85, 93, 99, 112, 118, 122, 135, 153, 157, 171, 183, 217, 218, 235, 238, 268, 279, 285, 288, 305, 310, 331], "ζ = 1/3*": [68, 72, 88, 95, 98, 100, 117, 117, 146, 150, 152, 171, 178, 222, 225, 229, 240, 270, 273, 284, 286, 302, 310, 332], "ζ = 1/2": [50, 68, 71, 108, 111, 116, 121, 123, 130, 134, 165, 171, 193, 196, 228, 230, 233, 273, 279, 285, 286, 299, 320, 324]}, "(0, 0, ζ)": {"ζ = 0": [0, 0, 0, 101, 101, 106, 117, 143, 143, 145, 173, 173, 192, 192, 216, 216, 246, 246, 253, 285, 289, 310, 310, 339], "ζ = 3/8*": [10, 10, 22, 101, 101, 106, 116, 143, 143, 145, 172, 172, 192, 192, 216, 216, 245, 245, 253, 284, 289, 310, 310, 340], "ζ = 3/4*": [19, 19, 41, 102, 102, 105, 115, 142, 142, 144, 172, 172, 193, 193, 216, 216, 244, 244, 253, 282, 290, 310, 310, 343], "ζ = 9/8*": [25, 25, 54, 102, 102, 105, 114, 142, 142, 144, 172, 172, 193, 193, 217, 217, 243, 243, 252, 280, 290, 310, 310, 345], "ζ = 3/2": [27, 27, 58, 102, 102, 105, 114, 141, 141, 143, 172, 172, 193, 193, 217, 217, 243, 243, 252, 279, 290, 310, 310, 346]}}, "density_of_states": {"bin_width_cm-1": 20, "percent_of_modes": [0, 2, 5, 4, 6, 14, 7, 6, 8, 5, 6, 9, 3, 6, 10, 8, 4, 0]}, "mean_frequency_cm-1": 187, "mean_frequency_by_element_cm-1": {"Fe": 187, "Cl": 187}, "debye_temperature_of_the_mean_frequency_K": 359, "widest_gap_cm-1": 0, "zero_point_energy_meV_per_atom": 34.8, "vibrational_free_energy_meV_per_atom": {"50 K": 34, "100 K": 31, "200 K": 13, "298 K": -15, "600 K": -143, "1000 K": -373}, "vibrational_entropy_J_per_K_mol_atoms": {"50 K": 3.4, "100 K": 10.4, "200 K": 22.9, "298 K": 31.8, "600 K": 48.5, "1000 K": 61.1}, "isochoric_heat_capacity_J_per_K_mol_atoms": {"50 K": 6.4, "100 K": 14.4, "200 K": 21.1, "298 K": 23.0, "600 K": 24.4, "1000 K": 24.8}, "isochoric_specific_heat_at_298_K_J_per_g_K": 0.568, "mean_on_site_force_constant_N_per_m": {"Fe": 146, "Cl": 87}, "rms_displacement_along_one_axis_at_298_K_Å": {"Fe": 0.125, "Cl": 0.134}, "rms_displacement_along_one_axis_at_0_K_Å": {"Fe": 0.049, "Cl": 0.058}, "rms_displacement_by_axis_at_298_K_Å": {"Fe": {"c": 0.139, "perpendicular to c": 0.116}, "Cl": {"c": 0.14, "perpendicular to c": 0.132}}}, "measured": ["The measured heat capacity is 24.24 J/(K·mol of atoms), at 298 K, by adiabatic calorimetry (Stuve et al., Bureau of Mines Report of Investigations 8420, 1980).", "The measured standard entropy is 36.96 J/(K·mol of atoms), at 298 K, by adiabatic calorimetry (Stuve et al., Bureau of Mines Report of Investigations 8420, 1980).", "A measured heat capacity is at constant pressure, and so tends to lie above one at constant volume. It also includes any share of the spins and of the conduction electrons.", "A measured entropy includes any share of the spins and of the conduction electrons, and what expansion adds, which a value at a fixed volume leaves out.", "Measured: Debye temperature 225 K (effective value, from Fe-57 recoil-free fraction, Mössbauer Debye-Waller factor).", "Measured: Debye temperature 360 K (calorimetric, specific heat).", "Measured: heat capacity 96.65 J/(mol K) (298 K).", "Measured: heat capacity 96.7 J/(mol K), or 24.2 J/(K·mol of atoms) (298 K).", "Measured: heat capacity 96.7 J/(mol K) (298 K).", "Measured: standard entropy 142.3 J/(mol K) (298.15 K).", "Measured: standard entropy 142 J/(mol K) (298 K).", "Measured: standard entropy 142 J/(mol K) (trigonal)."], "ground_state": {"method": "r²SCAN+U+rVV10", "program": "dft", "energy_above_hull_meV_per_atom": 0, "magnetic_order": "antiferromagnetic"}, "notes_on_the_results": {"notes": ["The zone's boundary is listed only where a wave doubles the cell. The softest mode there has 63% of its kinetic energy on Cl and 37% on Fe, and moves the atoms mostly perpendicular to c.", "The spectrum has no gap wider than 6 cm⁻¹.", "The displacements are rough, since they rest on long waves that slide layers, chains or molecules past one another.", "The forces are those of its calculated antiferromagnetic order at 0 K."]}, "run_times": {"this_property": ["r²SCAN+U+rVV10 single point, 40 runs (spin-polarised): from 10 s (16 atoms, 64 k-points) to 39 s (32 atoms, 32 k-points) on 16 vCPUs (AMD EPYC), summing to 17 min.", "PBEsol+U single point (16 atoms, 32 k-points, spin-polarised): 13 s on 4 vCPUs (AMD EPYC).", "PBEsol+U relaxation, 3 runs (16 atoms, spin-polarised): from 6 s (32 k-points, 2 steps) to 11 s (100 k-points, 2 steps) on 16 vCPUs (AMD EPYC), summing to 28 s.", "PBEsol+U single point with band energies, 3 runs (16 atoms, 100 k-points, spin-polarised): from 9 s (bands at 15 k-points) to 15 s (bands at 50 k-points) on 16 vCPUs (AMD EPYC), summing to 38 s.", "PBEsol+U DFPT permittivity and Born charges with their ground state (16 atoms, 49 k-points, further k-points of its own for the field's response, spin-polarised): 30 s on 16 vCPUs (AMD EPYC).", "phonopy, phonon spectrum and thermal properties from given force constants (8 atoms): 3 s on 4 vCPUs (Intel Xeon).", "phonopy, phonon density of states from given force constants (8 atoms): 2 s on 4 vCPUs (Intel Xeon).", "phonopy, phonon dispersion from given force constants (8 atoms): 2 s on 4 vCPUs (Intel Xeon).", "Together these used 5.0 vCPU-hours."]}}